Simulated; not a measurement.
{"formula": "Ag2P3", "space_group": "C2/m", "property": "point defect", "of": {"defect": "C on P's site", "site": ["P", "4i", 0.32, 0, 0.0256]}, "method": {"name": "r²SCAN supercell at one k-point, searched from several starting structures in PBEsol, corrected for its size, and set against HSE06's band edges", "program": "VASP 6.6.1, with our DFT code for the band edges and the permittivity, and pydefect 0.10.1 for the correction", "known_error": "Twenty-four acceptors' levels were 0.26 eV from measured ones on average, and mostly too deep; formation energies were 0.5 eV off for Schottky and Frenkel pairs, nearly all in halides, and a like calculation of neutral oxygen vacancies was 0.8 eV off."}, "notes": ["Charges from +1 to −1 were calculated, in a supercell of 50 atoms whose images lie 9.8 Å apart. There, at one mean-value k-point, away from Γ, VASP relaxed twelve defect structures with PBEsol, and then, with r²SCAN, the best at each charge that the defect held. A relaxation stops, often at its first step in the second functional, once it is predicted to gain under 4 meV more in the first or 8 meV in the second, and that gain is counted. One that runs out of steps may have up to 50 meV left. The size correction (after Kumagai and Oba) uses a static permittivity of 13.4 to 17.9 by axis. Of two sites it is on the one that is lowest at a charge of −1, by 0.10 eV in PBEsol. Its other charges were started only there, and on another site its levels may differ."], "caution": "Some of these results are doubtful; see the notes after them.", "values": {"host_band_gap_eV": 1.02, "stable_charges": [0, -1], "transition_levels": [{"charges": "0/-1", "above_valence_band_eV": 0.25, "below_conduction_band_eV": 0.77, "kind": "probably a shallow acceptor"}], "formation_energy_with_fermi_level_at_valence_band_top_eV": {"0": 2.5, "-1": 2.75}, "formation_energy_with_fermi_level_in_mid_gap_eV": 2.24, "growth_for_these_energies": {"favours_the_defect": "most", "chemical_potentials_from_elements_at_0_K_eV": {"C": 0.0, "P": -0.08}, "in_equilibrium_with": ["the phases into which the crystal would decompose, in its place", "elemental Ag", "elemental C", "solid Ag₃P₁₁ from the Materials Project"]}, "unpaired_electrons": {"0": 1, "-1": 0}}, "structure": {"cell": {"a": 5.984, "b": 14.839, "c": 4.681, "beta": 109.64}, "sites": [["Ag", "4e", 0.25, 0.25, 0], ["Ag", "4h", 0, 0.1007, 0.5], ["P", "4i", 0.32, 0, 0.0256], ["P", "8j", 0.1698, 0.3814, 0.6846]], "relaxed_in": "r²SCAN", "starting_structure": "a calculated one, made by putting other elements into a structure from the Materials Project or the Crystallography Open Database and relaxing it with the learned potential PET-OMat"}, "ground_state": {"method": "r²SCAN", "program": "our DFT code", "energy_above_hull_meV_per_atom": 14, "magnetic_order": "none"}, "notes_on_the_results": {"notes": ["Aligned by the mean electrostatic potential, HSE06's valence-band top lies 0.35 eV below r²SCAN's, and its conduction-band bottom 0.06 eV above r²SCAN's, whose gap is 0.61 eV with the supercell's settings. Unless it is said below, a deep level stays put while those edges move, so its depth changes by that edge's shift.", "At a charge of 0 the hole has a wide orbital made of the band's own states, so that hole's energy is counted from the valence-band top, and moves with it from r²SCAN to HSE06.", "At a charge of −1, it has 3 P at 1.84 Å, where P had 3 P at 2.21 to 2.25 Å, and lies 0.4 Å off the site, and one Ag atom has moved 0.8 Å towards the defect's site. At a charge of 0, with one unpaired electron, it has 3 P at 1.80 Å, where P had 3 P at 2.21 to 2.25 Å, and lies 0.4 Å off the site.", "These energies put the crystal 14 meV per atom above its competing phases of other formulas, which is within the functional's error, so it is taken as level with them, which narrows the chemical potentials' range or fixes them.", "The following capture's numbers are only for information, and aren't settled, since a carrier has a wide orbital, which so small a cell confines. At a charge of 0 the defect can capture an electron from the conduction-band bottom, which frees 0.77 eV. The atoms then move, by 10.5 amu^½ Å in mass-weighted distance, and give 0.08 eV to phonons, so the emission peaks at 0.68 eV. Of that relaxation, 0.03 eV is the correction for the cell's size, mostly for the ions' polarisation beyond it. The motion and its forces are only those within the cell. They relax too little within the cell for the phonons' energy to be told from noise, but by a classical estimate the band is 0.16 eV wide at half its height at 300 K. As it came, that energy is 45 meV, for a Huang–Rhys factor of 1.9, which is only for information. The two states' parabolas cross 1.4 eV up, which is the classical barrier to capture without light. Any error in HSE06's gap passes into these energies.", "At a charge of +1 at least one starting structure didn't settle, or rearranged the whole cell, and is left out.", "With the Fermi level at the valence-band top, the formation energy is 2.52 eV at a charge of +1. By these runs that charge is never stable, and in a larger cell the defect may not keep it.", "The level (0/−1) is probably shallow, since nearly all of its depth is the correction for the cell's size. Only the nearest neighbours are listed, so longer bonds may be left out.", "The remaining notes are on the crystal's structure and ground state.", "At its size, the gap in r²SCAN is typically 20 to 40% too narrow, by our tests, and can be under half the real one."]}, "run_times": {"this_property": ["Our DFT code, r²SCAN single point (10 atoms, 48 k-points): 8 s on 4 vCPUs (Intel Xeon Platinum 8488C).", "Our DFT code, HSE06 single point with band energies (10 atoms, 81 k-points, bands at 8 k-points): 2.7 min on 16 vCPUs (Intel Xeon).", "Our DFT code, r²SCAN single point with band energies (10 atoms, 108 k-points, bands at 4 k-points): 3 s on one H100 GPU.", "Our DFT code, r²SCAN DFPT Γ-point phonons, permittivity and Born charges with their ground state (10 atoms, 135 k-points, further k-points of its own for the field's response): 67 s on 16 vCPUs (AMD EPYC).", "pydefect, finite-size charge corrections, 13 runs: 2 to 3 s each on 4 vCPUs (AMD EPYC), summing to 31 s.", "Its runs, timed or not, include those on the perfect crystal, and any on an element, but not those behind its hull of competing phases."]}}